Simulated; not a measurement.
{"formula": "Cu3Ag", "space_group": "P4/mmm", "property": "dilute substitutional solute", "of": {"solute": "Mn"}, "method": {"name": "r²SCAN supercell, relaxed in a fixed cell and corrected for its strain", "program": "dft", "known_error": "In pure non-magnetic metals, plain r²SCAN missed 22 measured heats of solution by 0.13 eV on average and up to 0.5, 32 changes of volume by 0.6 Å³ and up to 3.8, with transition metals' the worst, and 18 bindings with a vacancy by 0.07 eV and up to 0.2, and all three heats at saturation were 0.3 to 0.7 eV too high; no compound was checked."}, "notes": ["One atom of Mn took the place of one of Ag or Cu in a supercell of 64 atoms that repeats every 10.4 Å, and the atoms were relaxed in the fixed cell. Each of three unlike sites was calculated.", "An element's sites are numbered in the order in which the structure lists them."], "caution": "The crystal's structure or ground state is in some doubt; see the notes after the results.", "structure": {"cell": {"a": 2.718, "c": 7.01}, "sites": [["Cu", "1a", 0, 0, 0], ["Cu", "2h", 0.5, 0.5, 0.2245], ["Ag", "1b", 0, 0, 0.5]], "relaxed_in": "r²SCAN", "starting_structure": "a calculated one from the Open Quantum Materials Database"}, "values": {"replaces": "Ag", "heat_of_solution_from_its_element_eV": -0.18, "chemical_potential_of_the_replaced_atom_for_that_heat_from_its_element_eV": 0.0, "heat_of_solution_at_saturation_eV": 0.0, "change_of_volume_Å3_per_solute_atom": -2.1, "solute_moment_μB": 4.1}, "ground_state": {"method": "r²SCAN", "program": "dft", "energy_above_hull_meV_per_atom": 80, "magnetic_order": "none"}, "notes_on_the_results": {"notes": ["Its heat of solution on Ag is −0.18 eV, counted from antiferromagnetic δ-Mn (space group Im-3m, lower in r²SCAN than its usual form), so dissolving it gives off heat. By these energies the host lies above a mixture of other phases, and so can't grow in equilibrium. The conditions that those would set stand in for its growth, with a chemical potential, counted from the element at 0 K, of 0.00 eV for Ag. The heat would be −0.02 eV on Cu1 and −0.01 eV on Cu2. At saturation the heat on Ag is 0.00 eV, with chemical potentials, counted from the elements at 0 K, of −0.18 eV for Mn and 0.00 eV for Ag, in equilibrium with elemental Ag, elemental Cu and solid MnCu₄ (structure by analogy). That heat depends on how stable solid MnCu₄ really is, for which only a predicted structure was used. With little or no cost even then, it may dissolve far beyond the dilute limit, or form a compound that isn't listed. The host lies 80 meV per atom above its competing phases of other formulas, and is taken as level with them for the chemical potentials, which is a convention: setting them by the host and some of those phases could move a heat by many times that much.", "With the Mn on Ag, relaxing moves the nearest atoms: 4 Ag by 0.03 Å inwards; 8 Cu by 0.02 Å inwards. The Mn stays on the site, and as nearest neighbours has 4 Ag at 2.69 Å and 8 Cu at 2.70 Å. By the cell's stress and the host's bulk modulus, each atom of Mn would shrink the crystal by 2.1 Å³, or 16% of a mean atom's volume. The Mn has a moment of 4.13 μB. A real solute's may fluctuate or be screened, which this calculation can't show, and its size and heat depend on it. The cell has a net moment of 4.39 μB, along the solute's.", "On Cu1 the Mn would change the volume by +3.7 Å³, has a moment of 3.91 μB, and has 12 Cu at 2.54 to 2.75 Å. On Cu2 it would change the volume by +3.9 Å³, has a moment of 4.01 μB, and has 9 Cu at 2.53 to 3.01 Å and 4 Ag at 2.76 Å.", "No site between the atoms was calculated. Each cell was relaxed again after the Mn had been pushed 0.3 Å off its place, so that no symmetry could hold it. That gained no more than 0.02 eV. A lower form may still have been missed. Zero-point motion and the entropy of vibrations are left out.", "The remaining notes are on the crystal's structure and ground state.", "Another structure of this formula, one from OQMD in space group P4/nmm, lies 22 meV per atom below the crystal."]}, "run_times": {"this_property": ["Choice of a supercell: 3 s on 16 vCPUs (AMD EPYC).", "r²SCAN single point, 3 runs (4 atoms, 3,072 k-points): 13 to 14 s each on 4 vCPUs (Intel Xeon), summing to 41 s.", "r²SCAN single point, 6 runs (64 atoms, spin-polarised): from 29 s (3×3×3 k-mesh) to 8.6 min (192 k-points) on 16 vCPUs, summing to 19 min.", "r²SCAN relaxation in a fixed cell, 12 runs (64 atoms, 3×3×3 k-mesh): from 22 s (5 steps) to 11 min (spin-polarised, 5 steps) on 16 vCPUs, summing to 40 min.", "Together these used 16 vCPU-hours.", "Its runs, timed or not, include those on the perfect crystal, but not any shared ones behind its elements' energies and its competing phases."]}}